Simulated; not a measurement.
{"material": "Re(0001) on Ta₂B(101) (CuAl₂ structure)", "family": "metal films on borides", "design": {"metal": "Re(0001)", "substrate": "Ta2B(101)"}, "interface": "Re(0001) on Ta₂B(101) (CuAl₂ structure)", "metal_structure": "hcp", "model": "A clean film on a clean face, at 0 K. It is strained to a common cell with at least six of its atoms to a layer, and never to a smaller one or a multiple of that, even where the two lattices match, so it usually meets the face at many different sites. The work of adhesion is the work to part them, or twice the metal's surface energy if that is less. The contact angle follows from it by the Young–Dupré equation.", "method": "r²SCAN+rVV10 with PAW at 450 eV, in the DFT code. The learned potential PET-MAD searched for the face's reconstruction and the film's placing, and DFT relaxed the lowest that it found, with the ceramic's lower half held and the film's outer layers rigid. There is no dipole correction. Each material's crystal and surface energy, and an insulator's band edges, were calculated once beforehand, and aren't among this design's timed runs.", "check_against_measurements": {"summary": "The work of adhesion was compared with published wetting, mostly read at second hand (Samsonov 1973, Passerone 2006 and 2007, and others). Nearly all is of liquid drops, whose works were divided by 0.78, the median ratio of the liquids' measured tensions to the calculated surface energies. On 18 pairs, changes were 1.21 J/m² off, against 1.36 for predicting none. All 18 were calculated to wet fully, though 13 were measured at over 90°, perhaps on oxidised faces. Each value is then twice the metal's surface energy, whatever the substrate. With one disputed pair, Cu on TiB₂, the method is no better than predicting no change. The height is unchecked. Those pairs are all on TiB₂, ZrB₂ and HfB₂, so the other borides are unchecked, as are films of Sb, Bi and compounds.", "properties": {"work of adhesion": {"bar": "missed, with an error in a change of 1.21 J/m² where at most 0.45 was allowed, and 55% of signs right where 80% were needed", "least_change_taken_as_resolved": "1.3 J/m²"}}}, "known_limit": "The work to part is the strained film's, while the metal's surface energy is the unstrained one. The contact angle, the cap on the work of adhesion and any interface energy therefore mix the two, and may be biased where the strain changes the film's area by over 5%, as it does in this cell. The size of that bias wasn't calculated.", "work_of_adhesion_J_per_m2": 5.32, "work_to_part_J_per_m2": 5.32, "work_to_part_before_sides_relax_J_per_m2": 7.18, "work_to_part_by_PET_MAD_J_per_m2": 4.79, "given_back_as_sides_relax_J_per_m2": {"film": 1.56, "ceramic": 0.31}, "contact_angle_degrees": 49, "metal_surface_energy_J_per_m2": 3.21, "ceramic_surface_energy_mean_of_both_faces_J_per_m2": 3.65, "first_layer_above_highest_ceramic_atom_angstrom": 1.93, "first_layer_to_nearest_ceramic_atom": {"Re–Ta": {"least_angstrom": 2.49, "mean_angstrom": 2.66, "film_atoms": 7, "film_atoms_near_the_least": 7, "near_means_within_angstrom": 0.35}, "Re–B": {"least_angstrom": 2.33, "mean_angstrom": 2.78, "film_atoms": 7, "film_atoms_near_the_least": 5, "near_means_within_angstrom": 0.35}}, "in_the_top_angstrom_of_a_cell_of_the_bare_face": "2 Ta and 1 B", "area_angstrom2": 43.6, "film_principal_strains": [-0.003, -0.0486], "angle_as_laid_between_film_shortest_in_plane_bond_and_face_shortest_repeat_degrees": 14.5, "k_mesh": [6, 3, 1], "crystals": ["Ta₂B is indexed in I4/mcm, with a = 5.775 Å, c = 4.853 Å, as DFT relaxed it. It started from the Crystallography Open Database's entry 1511330, which PET-MAD relaxed first."], "structure_relaxed_by_PET_MAD": {"cell_angstrom": [[4.75, 0.0, 0.0], [2.271, 9.171, 0.0], [0.0, 0.0, 29.643]], "elements": ["Ta", "Ta", "B", "B", "Ta", "Ta", "Ta", "Ta", "B", "B", "Ta", "Ta", "Ta", "Ta", "B", "B", "Ta", "Ta", "Ta", "Ta", "B", "B", "Ta", "Ta", "Ta", "Ta", "B", "B", "Ta", "Ta", "Ta", "Ta", "B", "B", "Ta", "Ta", "Re", "Re", "Re", "Re", "Re", "Re", "Re", "Re", "Re", "Re", "Re", "Re", "Re", "Re", "Re", "Re", "Re", "Re", "Re", "Re", "Re", "Re", "Re", "Re", "Re", "Re", "Re", "Re"], "positions_angstrom": [[2.738, 3.954, 5.5], [6.249, 8.539, 5.5], [5.045, 3.438, 5.976], [3.806, 8.023, 5.976], [1.56, 1.172, 6.018], [5.071, 5.758, 6.018], [3.934, 1.755, 7.234], [2.695, 6.34, 7.234], [4.07, 4.171, 7.446], [2.831, 8.757, 7.446], [1.626, 3.683, 7.908], [5.137, 8.269, 7.908], [1.497, 1.217, 9.08], [5.008, 5.802, 9.08], [3.834, 0.708, 9.565], [2.595, 5.293, 9.565], [3.889, 3.084, 9.727], [2.649, 7.669, 9.727], [1.492, 3.639, 10.994], [4.989, 8.217, 11.013], [2.799, 1.466, 11.123], [1.572, 6.032, 11.114], [0.36, 0.958, 11.615], [3.889, 5.56, 11.639], [3.816, 3.112, 12.842], [2.476, 7.66, 12.818], [1.405, 2.574, 13.183], [4.77, 7.2, 13.396], [2.653, 0.439, 13.404], [1.412, 5.005, 13.471], [0.284, 1.049, 14.74], [3.746, 5.509, 14.803], [5.0, 3.48, 15.059], [3.748, 7.987, 14.811], [2.595, 2.727, 15.227], [6.135, 7.542, 15.307], [8.404, 9.068, 16.953], [5.999, 7.573, 17.802], [8.395, 6.535, 17.217], [8.278, 11.672, 17.426], [10.743, 10.234, 17.334], [8.351, 14.19, 16.532], [10.771, 13.054, 17.343], [9.264, 10.463, 19.585], [6.937, 9.167, 19.636], [9.241, 7.882, 19.787], [9.247, 13.083, 19.58], [6.855, 11.791, 19.644], [7.039, 6.456, 19.776], [11.673, 14.43, 19.379], [8.495, 9.161, 21.918], [6.134, 7.851, 21.918], [8.524, 6.541, 21.918], [8.465, 11.782, 21.918], [10.855, 10.472, 21.918], [8.435, 14.402, 21.918], [10.825, 13.092, 21.918], [9.271, 10.472, 24.143], [6.911, 9.161, 24.143], [9.301, 7.851, 24.143], [9.242, 13.092, 24.143], [6.882, 11.782, 24.143], [6.941, 6.541, 24.143], [11.602, 14.402, 24.143]]}, "structure_relaxed_by_DFT": {"cell_angstrom": [[4.75, 0.0, 0.0], [2.271, 9.171, 0.0], [0.0, 0.0, 29.643]], "elements": ["Ta", "Ta", "B", "B", "Ta", "Ta", "Ta", "Ta", "B", "B", "Ta", "Ta", "Ta", "Ta", "B", "B", "Ta", "Ta", "Ta", "Ta", "B", "B", "Ta", "Ta", "Ta", "Ta", "B", "B", "Ta", "Ta", "Ta", "Ta", "B", "B", "Ta", "Ta", "Re", "Re", "Re", "Re", "Re", "Re", "Re", "Re", "Re", "Re", "Re", "Re", "Re", "Re", "Re", "Re", "Re", "Re", "Re", "Re", "Re", "Re", "Re", "Re", "Re", "Re", "Re", "Re"], "positions_angstrom": [[2.738, 3.954, 5.5], [6.249, 8.539, 5.5], [5.045, 3.438, 5.976], [3.806, 8.023, 5.976], [1.56, 1.172, 6.018], [5.071, 5.758, 6.018], [3.934, 1.755, 7.234], [2.695, 6.34, 7.234], [4.07, 4.171, 7.446], [2.831, 8.757, 7.446], [1.626, 3.683, 7.908], [5.137, 8.269, 7.908], [1.497, 1.217, 9.08], [5.008, 5.802, 9.08], [3.834, 0.708, 9.565], [2.595, 5.293, 9.565], [3.889, 3.084, 9.727], [2.649, 7.669, 9.727], [1.488, 3.666, 10.97], [4.985, 8.245, 11.005], [2.739, 1.524, 11.21], [1.532, 6.061, 11.148], [0.335, 0.956, 11.599], [3.862, 5.544, 11.615], [3.866, 3.127, 12.84], [2.498, 7.659, 12.797], [1.493, 2.522, 13.067], [4.793, 7.152, 13.292], [2.65, 0.415, 13.427], [1.415, 4.965, 13.454], [0.283, 1.072, 14.688], [3.745, 5.542, 14.762], [4.929, 3.519, 15.236], [3.716, 7.976, 14.825], [2.545, 2.767, 15.214], [6.112, 7.542, 15.247], [8.413, 9.148, 16.842], [6.032, 7.694, 17.727], [8.447, 6.627, 17.138], [8.234, 11.718, 17.411], [10.717, 10.33, 17.234], [8.356, 14.258, 16.533], [10.712, 13.159, 17.337], [9.259, 10.464, 19.484], [6.936, 9.205, 19.569], [9.224, 7.89, 19.664], [9.212, 13.102, 19.498], [6.823, 11.806, 19.574], [7.001, 6.474, 19.638], [11.669, 14.444, 19.391], [8.469, 9.173, 21.846], [6.109, 7.862, 21.846], [8.498, 6.552, 21.846], [8.439, 11.793, 21.846], [10.829, 10.483, 21.846], [8.41, 14.413, 21.846], [10.8, 13.103, 21.846], [9.246, 10.483, 24.071], [6.885, 9.172, 24.071], [9.275, 7.862, 24.071], [9.216, 13.103, 24.071], [6.856, 11.793, 24.071], [6.915, 6.552, 24.071], [11.576, 14.413, 24.071]]}, "run_times": ["search of a film's placings with PET-MAD (64 atoms): 57 s on 16 vCPUs (Intel Xeon).", "r²SCAN+rVV10 relaxation of a slab, 5 runs (28 to 64 atoms): 55 to 442 s each on 16 vCPUs (AMD EPYC)."]}